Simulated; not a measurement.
{"formula": "MoS2", "space_group": "P6_3/mmc", "property": "point defect", "of": {"defect": "Ge on Mo's site"}, "method": {"name": "HSE06 supercell at one k-point, with the atoms relaxed from where r²SCAN+rVV10 left them after a search in PBEsol, and corrected for its size, with r²SCAN+rVV10's changes of energy in a larger supercell of 114 atoms", "program": "VASP 6.6.1, with our DFT code for the band gap and the permittivities, our DFT code for the step to the valence-band top and the gap's change on relaxing, and pydefect 0.10.1 for the correction", "known_error": "This sort of defect wasn't checked systematically, but donors' levels deeper than 0.1 eV were 0.3 eV from measured ones on average, and anion vacancies' 0.5 eV; those tests had no larger supercell and no relaxation in the hybrid. This method failed a later check on impurities of many sorts, though it would have passed without the cases in Ge. It missed 11 of 52 measured levels, and we allowed at most a fifth. With each missed one put at a band edge, it was off by 17% of the gap on average, and a guess of mid-gap by 24%. That leaves out 54 more, which it hadn't settled or hadn't been run for. Of the 33 in hosts other than Ge it missed 2, and was off by 9%, against that guess's 24%. Any check of this hybrid's levels against measurement, here or in the notes, used r²SCAN's step from the supercell's highest filled level to the valence-band top. None was repeated with the hybrid's own step, which is used here. That step is calculated in our DFT code, and is taken to be the same in VASP."}, "notes": ["Charges from +2 to −2 were calculated, in a supercell of 54 atoms whose images lie 9.5 Å apart. There, at one mean-value k-point, away from Γ, VASP relaxed 20 defect structures with PBEsol, and then, with r²SCAN+rVV10, the best at each charge that the defect held. A relaxation stops, often at its first step in the second functional, once it is predicted to gain under 4 meV more in the first or 8 meV in the second, and that gain is counted. One that runs out of steps may have up to 50 meV left. The size correction (after Kumagai and Oba) uses a static permittivity of 5.8 to 14.8 by axis.", "Each charge's spin was chosen at a k-point that splits degenerate levels, and in PBEsol unless another came close there, so a higher one may be the true one. An electron that might trap itself beside it wasn't sought. Only the nearest neighbours are listed, so longer bonds may be left out."], "caution": "Some of these results are doubtful; see the notes after them.", "structure": {"cell": {"a": 3.173, "c": 12.435}, "sites": [["Mo", "2c", "1/3", "2/3", 0.25], ["S", "4f", "1/3", "2/3", 0.6249]], "relaxed_in": "r²SCAN+rVV10", "starting_structure": "a measured one from the Crystallography Open Database"}, "values": {"host_band_gap_eV": 1.33, "stable_charges": [0, -1, -2], "further_charges_may_be_stable": true, "transition_levels": [{"charges": "0/-1", "above_valence_band_eV": 0.26, "below_conduction_band_eV": 1.07}, {"charges": "-1/-2", "above_valence_band_eV": 0.85, "below_conduction_band_eV": 0.48}]}, "ground_state": {"method": "r²SCAN+rVV10", "program": "our DFT code", "energy_above_hull_meV_per_atom": 0, "magnetic_order": "none"}, "notes_on_the_results": {"notes": ["VASP then relaxed the perfect cell and five of the defect's structures in HSE06, on the same lattice but without dispersion forces. The perfect cell's atoms moved by up to 0.02 Å, which gained 0.19 eV, and the defect's structures were given the same moves beforehand. The valence-band top is the perfect cell's highest level, moved by HSE06's own step from its k-point to the true top. The gap of 1.33 eV is HSE06's by our DFT code on r²SCAN's structure, less the 0.14 eV by which relaxing narrowed it in the crystal's own cell. The step from the perfect cell's highest filled level to the valence-band top is 0.36 eV, by two HSE06 runs in our DFT code: the relaxed perfect supercell at its one k-point, and the crystal's own cell on a k-mesh, with its atoms given that part of the supercell's moves which keeps the crystal's symmetry. Having only one k-point shifts that level, usually downwards through the exact exchange, and counting the step from it cancels that error.", "With r²SCAN+rVV10, VASP also relaxed the states that are stable or nearly so in a larger supercell, of 114 atoms whose images lie 13.8 Å apart, and corrected them likewise. That changed their energies by +0.07 eV at 0, −0.04 eV at −1 and −0.24 eV at −2. HSE06 wasn't run in that cell, and its energies at those charges are given the same changes. A still larger cell might move a level by up to as much again, either way.", "Not every state passed its checks in the larger supercell: at a charge of +1, a carrier that was held in the first cell didn't stay localised there. So that cell gives no settled energy at a charge of +1. Any figure for that charge is only rough, and takes its change from the nearest states that passed, as +0.07 eV at +1.", "As the Fermi level rises through the gap, the defect's charge goes from 0 to −1, then −2. (0/−1) lies 0.26 eV above the valence-band top and 1.07 eV below the conduction-band bottom. (−1/−2) lies 0.85 eV above the valence-band top and 0.48 eV below the conduction-band bottom. It isn't known whether the defect can turn positive.", "At a charge of 0, with two unpaired electrons and 90% of the atoms' spin on six Mo, it has 6 S at 2.41 Å, where Mo had 6 S at 2.39 Å. At a charge of −1, with one unpaired electron and 71% of the atoms' spin on three Mo, it has 6 S at 2.38 to 2.43 Å, where Mo had 6 S at 2.39 Å. At a charge of −2, it has 6 S at 2.39 Å, where Mo had 6 S at 2.39 Å.", "The defect's own relaxation in HSE06 gained 0.02 eV at +2, 0.02 eV at +1, 0.00 eV at 0, 0.00 eV at −1 and 0.00 eV at −2.", "No figures are given for its capture of a hole at a charge of −2, since the larger supercell changed the energies of the two charges very unequally, but the atoms' relaxation between them was calculated only in the smaller one.", "In r²SCAN another spin lay about as low at a charge of 0. The hybrid wasn't run with that spin, so such a charge may be more stable than it seems here.", "The remaining notes are on the crystal's structure and ground state.", "At its size, the gap in r²SCAN+rVV10 is typically 20 to 40% too narrow, by our tests, and can be under half the real one."]}, "run_times": {"this_property": ["Our DFT code, r²SCAN single point, 2 runs (6 atoms): 4 s (98 k-points) and 9 s (432 k-points) on 4 vCPUs (Intel Xeon).", "Our DFT code, r²SCAN single point with band energies, 4 runs (6 atoms): from 7 s (98 k-points, bands at 8 k-points) to 11 s (98 k-points, bands at 79 k-points) on 4 vCPUs (Intel Xeon), summing to 34 s.", "Our DFT code, HSE06 single point with band energies (6 atoms, 243 k-points, bands at 4 k-points): 47 s on 16 vCPUs (Intel Xeon).", "Our DFT code, r²SCAN DFPT Γ-point phonons, permittivity and Born charges with their ground state (6 atoms, 243 k-points, further k-points of its own for the field's response): 12 s on 16 vCPUs (Intel Xeon).", "pydefect, finite-size charge corrections, 29 runs: 2 to 5 s each on 4 vCPUs (AMD EPYC), summing to 77 s.", "Our DFT code, HSE06 single point of the perfect supercell for the step to the valence-band top (54 atoms, 1 k-point): 14 s on 16 vCPUs (Intel Xeon).", "Our DFT code, HSE06 single point with band edges, on the relaxed atoms, for the step to the valence-band top (6 atoms, 162 k-points): 8 s on 16 vCPUs (Intel Xeon).", "Our DFT code, HSE06 single point with band edges for the step to the valence-band top (6 atoms, 162 k-points): 7 s on 16 vCPUs (Intel Xeon).", "Its runs, timed or not, include those on the perfect crystal, and the semilocal search for the defect's structures."]}}